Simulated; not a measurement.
{"formula": "KInP2S7", "space_group": "C2", "property": "infrared spectrum", "method": {"name": "r²SCAN, from the harmonic vibrations at Γ and the Born charges", "program": "dft", "known_error": "In our tests of r²SCAN on 200 measured infrared and Raman lines of 41 crystals, half of the frequencies were within 1.6% and nine in ten within 7%, soft ones worst, but no intensity was compared with a measurement."}, "notes": ["By symmetry, the optical modes are 14A + 16B, seen in both Raman and infrared spectra.", "Only a few kinds of bond are examined in naming a mode's motion, so it may also stretch others.", "The lines are at their harmonic, transverse frequencies. Stability away from Γ wasn't calculated. Intensities are areas, averaged over directions and for a mole of the formula as it's written. A relative one has the largest as 100. Brackets give the direction of the field that is absorbed. Only the main shares of the kinetic energy are given.", "The remaining notes are on the crystal's structure and ground state.", "The gap in r²SCAN is typically 20 to 30% too narrow, by our tests."], "caution": "Some of these results are doubtful; see the notes after them.", "structure": {"cell": {"a": 8.796, "b": 10.097, "c": 6.415, "beta": 98.08}, "sites": [["K", "2a", 0, 0, 0], ["In", "2b", 0, 0.5846, 0.5], ["P", "4c", 0.2003, 0.2471, 0.586], ["S", "2b", 0, 0.1257, 0.5], ["S", "4c", 0.1493, 0.4095, 0.748], ["S", "4c", 0.1726, 0.6248, 0.2072], ["S", "4c", 0.197, 0.772, 0.6721]], "relaxed_in": "r²SCAN", "starting_structure": "a measured one from the Crystallography Open Database"}, "values": {"infrared_active_lines": 30, "strongest_line_cm-1": 567, "its_intensity_km_per_mol": 870, "total_intensity_km_per_mol": 3832, "highest_polar_longitudinal_frequency_cm-1": 631, "lines": [{"frequency_cm-1": 18, "symmetry": "B (⊥ b)", "relative_intensity": 2, "raman_active": true, "kinetic_energy": "S 67%, K 30%"}, {"frequency_cm-1": 32, "symmetry": "A (∥ b)", "relative_intensity": 3, "raman_active": true, "kinetic_energy": "K 88%"}, {"frequency_cm-1": 68, "symmetry": "B (⊥ b)", "relative_intensity": 2, "raman_active": true, "kinetic_energy": "K 80%"}, {"frequency_cm-1": 73, "symmetry": "B (⊥ b)", "relative_intensity": 7, "raman_active": true, "kinetic_energy": "S 58%, In 26%"}, {"frequency_cm-1": 88, "symmetry": "A (∥ b)", "relative_intensity": 4, "raman_active": true, "kinetic_energy": "S 75%"}, {"frequency_cm-1": 96, "symmetry": "B (⊥ b)", "relative_intensity": 3, "raman_active": true, "kinetic_energy": "K 53%, S 39%"}, {"frequency_cm-1": 100, "symmetry": "A (∥ b)", "relative_intensity": 7, "raman_active": true, "kinetic_energy": "S 68%, In 24%"}, {"frequency_cm-1": 109, "symmetry": "B (⊥ b)", "relative_intensity": 4, "raman_active": true, "kinetic_energy": "S 50%, In 30%"}, {"frequency_cm-1": 118, "symmetry": "A (∥ b)", "relative_intensity": 9, "raman_active": true, "kinetic_energy": "S 73%, In 23%", "motion": "bends P₂S₇ groups"}, {"frequency_cm-1": 124, "symmetry": "B (⊥ b)", "relative_intensity": 15, "raman_active": true, "kinetic_energy": "S 73%, In 22%"}, {"frequency_cm-1": 141, "symmetry": "A (∥ b)", "relative_intensity": 0, "raman_active": true, "kinetic_energy": "S 90%", "motion": "bends P₂S₇ groups"}, {"frequency_cm-1": 152, "symmetry": "B (⊥ b)", "relative_intensity": 5, "raman_active": true, "kinetic_energy": "S 77%, P 16%"}, {"frequency_cm-1": 187, "symmetry": "A (∥ b)", "relative_intensity": 0, "raman_active": true, "kinetic_energy": "S 87%", "motion": "bends P₂S₇ groups"}, {"frequency_cm-1": 190, "symmetry": "B (⊥ b)", "relative_intensity": 11, "raman_active": true, "kinetic_energy": "S 69%, In 24%", "motion": "stretches In–S"}, {"frequency_cm-1": 197, "symmetry": "A (∥ b)", "relative_intensity": 5, "raman_active": true, "kinetic_energy": "S 85%", "motion": "bends P₂S₇ groups"}, {"frequency_cm-1": 209, "symmetry": "B (⊥ b)", "relative_intensity": 4, "raman_active": true, "kinetic_energy": "S 84%", "motion": "bends P₂S₇ groups"}, {"frequency_cm-1": 226, "symmetry": "A (∥ b)", "relative_intensity": 16, "raman_active": true, "kinetic_energy": "S 85%", "motion": "bends P₂S₇ groups"}, {"frequency_cm-1": 242, "symmetry": "B (⊥ b)", "relative_intensity": 3, "raman_active": true, "kinetic_energy": "S 78%, P 22%", "motion": "bends P₂S₇ groups"}, {"frequency_cm-1": 274, "symmetry": "B (⊥ b)", "relative_intensity": 28, "raman_active": true, "kinetic_energy": "S 84%", "motion": "bends P₂S₇ groups"}, {"frequency_cm-1": 305, "symmetry": "A (∥ b)", "relative_intensity": 0, "raman_active": true, "kinetic_energy": "S 93%", "motion": "bends P₂S₇ groups"}, {"frequency_cm-1": 308, "symmetry": "B (⊥ b)", "relative_intensity": 7, "raman_active": true, "kinetic_energy": "S 85%", "motion": "bends P₂S₇ groups"}, {"frequency_cm-1": 311, "symmetry": "A (∥ b)", "relative_intensity": 4, "raman_active": true, "kinetic_energy": "S 79%, P 21%", "motion": "bends P₂S₇ groups"}, {"frequency_cm-1": 396, "symmetry": "B (⊥ b)", "relative_intensity": 38, "raman_active": true, "kinetic_energy": "S 73%, P 27%", "motion": "stretches P–S antisymmetrically"}, {"frequency_cm-1": 397, "symmetry": "A (∥ b)", "relative_intensity": 0, "raman_active": true, "kinetic_energy": "S 88%", "motion": "stretches P–S symmetrically"}, {"frequency_cm-1": 452, "symmetry": "B (⊥ b)", "relative_intensity": 41, "raman_active": true, "kinetic_energy": "S 77%, P 23%", "motion": "stretches P–S"}, {"frequency_cm-1": 522, "symmetry": "A (∥ b)", "relative_intensity": 3, "raman_active": true, "kinetic_energy": "P 53%, S 47%", "motion": "stretches P–S symmetrically"}, {"frequency_cm-1": 564, "symmetry": "B (⊥ b)", "relative_intensity": 39, "raman_active": true, "kinetic_energy": "P 62%, S 38%", "motion": "stretches P–S antisymmetrically"}, {"frequency_cm-1": 567, "symmetry": "A (∥ b)", "relative_intensity": 100, "raman_active": true, "kinetic_energy": "P 64%, S 36%", "motion": "stretches P–S antisymmetrically"}, {"frequency_cm-1": 592, "symmetry": "A (∥ b)", "relative_intensity": 16, "raman_active": true, "kinetic_energy": "P 62%, S 37%", "motion": "stretches P–S antisymmetrically"}, {"frequency_cm-1": 610, "symmetry": "B (⊥ b)", "relative_intensity": 63, "raman_active": true, "kinetic_energy": "P 61%, S 38%", "motion": "stretches P–S antisymmetrically"}]}, "ground_state": {"method": "r²SCAN", "program": "dft", "energy_above_hull_meV_per_atom": 0, "magnetic_order": "none"}, "notes_on_the_results": {"notes": ["The Born charges, as means over directions and each element's atoms, are 1.37 for K, 3.33 for In, 2.72 for P and −1.45 for S. A line's dipole needn't follow from the mean Born charges, since their principal values run from 1.70 to 4.34 for In, from 1.57 to 3.93 for P and from −2.68 to −0.52 for S.", "The polar mode at 18 cm⁻¹ is so soft that a small error in the forces would move it far.", "The lowest vibration at Γ, at 18 cm⁻¹, is too near zero to tell whether the crystal would distort."]}, "run_times": {"this_property": ["r²SCAN DFPT Γ-point phonons, permittivity and Born charges with their ground state (11 atoms, 54 k-points, further k-points of its own for the field's response): 33 s on 16 vCPUs (AMD EPYC).", "r²SCAN DFPT Γ-point phonons with their ground state (11 atoms, 240 k-points): 73 s on 16 vCPUs (AMD EPYC).", "Together these used 28 vCPU-minutes."]}}